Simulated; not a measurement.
{"formula": "LaAgOSe", "space_group": "P4/nmm", "property": "Bader charges", "method": {"name": "r²SCAN, with Bader's analysis of the density", "program": "our DFT code", "known_error": "In our tests on over 100 crystals, our DFT code's and VASP's mean charges of an element differed by 0.01 e in the median, and by about 0.3 e at most, in perchlorates, where our DFT code's match a calculation with all the electrons."}, "notes": ["A Bader charge is not an oxidation state: in a salt it's usually smaller, and in an alloy it also counts how the atoms share the space.", "Our own script averages the atoms' charges, and gives any maximum of the density on a bond between two like atoms of a non-metal or metalloid to those atoms.", "The remaining notes are on the crystal's structure and ground state.", "r²SCAN puts Cu's and Ag's filled d levels too high, so such a compound's gap is typically 0.6 to 1.1 eV too narrow, and can close."], "values": {"mean_charges_e": {"Ag": 0.25, "La": 2.06, "O": -1.35, "Se": -0.96}, "mean_basin_volumes_Å3": {"Ag": 19.2, "La": 19.8, "O": 13.3, "Se": 28.0}}, "structure": {"origin_choice": 2, "cell": {"a": 4.129, "c": 9.42}, "sites": [["Ag", "2a", 0.75, 0.25, 0], ["La", "2c", 0.25, 0.25, 0.3718], ["O", "2b", 0.75, 0.25, 0.5], ["Se", "2c", 0.25, 0.25, 0.8036]], "relaxed_in": "r²SCAN", "starting_structure": "a calculated one from the Open Quantum Materials Database"}, "ground_state": {"method": "r²SCAN", "program": "our DFT code", "energy_above_hull_meV_per_atom": 0, "magnetic_order": "none"}, "notes_on_the_results": {"notes": ["The remaining notes are on the crystal's structure and ground state.", "The crystal's relaxation began in space group Pcca with 16 atoms in the primitive cell, and ended within 0.03 Å of the higher symmetry of space group P4/nmm."]}, "run_times": {"this_property": ["Our DFT code, r²SCAN single point with Bader charges (8 atoms, 256 k-points): 11 s on 4 vCPUs (AMD EPYC)."]}}